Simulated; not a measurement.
{"formula": "Fr2AgBiI6", "space_group": "Fm-3m", "property": "electric field gradients and quadrupole couplings", "method": {"name": "r²SCAN+rVV10", "program": "dft", "known_error": "In our tests on 74 crystals, 83 quadrupole couplings of various elements lay typically 10% from the measured ones, and within 25% four times in five, though small ones can be far off."}, "notes": ["The gradients are for atoms at rest. Vzz is the tensor's principal value of largest size. A coupling is the size of eQVzz/h, for the isotope's tabulated quadrupole moment Q (Stone, IAEA, INDC(NDS)-0833, 2021).", "Spin–orbit coupling is left out, which can move the gradients at and beside Bi and I. In our tests it moved some heavy elements' by next to nothing, and Bi's in Bi₂Se₃ by over half.", "The remaining notes are on the crystal's structure and ground state.", "Nearly all the compounds of Fr from which the hull is built are copies of like elements' compounds, so a missing competing phase is likelier than usual.", "r²SCAN+rVV10 puts Cu's and Ag's filled d levels too high, so such a compound's gap is typically 1 to 2 eV too narrow, and can close.", "With spin–orbit coupling a gap in r²SCAN+rVV10 is usually too narrow, so it needn't be nearer the real one than the gap without."], "structure": {"cell": {"a": 12.039}, "sites": [["Fr", "8c", 0.25, 0.25, 0.25], ["Ag", "4a", 0, 0, 0], ["Bi", "4b", 0.5, 0.5, 0.5], ["I", "24e", 0.246, 0, 0]], "relaxed_in": "r²SCAN+rVV10", "starting_structure": "a guess, made by putting other elements into another crystal's structure, with its cell estimated from like compounds, by learned potentials and a fit to DFT's volumes"}, "values": {"sites": {"Fr": {"Vzz_1e21_V_per_m2": 0.0}, "Ag": {"Vzz_1e21_V_per_m2": 0.0}, "Bi": {"Vzz_1e21_V_per_m2": 0.0}, "I": {"Vzz_1e21_V_per_m2": 46.2, "asymmetry": 0.0, "Vzz_axis": "along ⟨100⟩ (along its bonds to Ag and Bi)", "isotope": "127I", "quadrupole_coupling_size_MHz": 769, "highest_NQR_line_MHz": 231}}}, "ground_state": {"method": "r²SCAN+rVV10", "program": "dft", "energy_above_hull_meV_per_atom": 11, "magnetic_order": "none"}, "notes_on_the_results": {"notes": ["Among the atoms of I, Vzz lies along 3 different directions.", "By Löwdin's projections, I's p orbital along the axis of Vzz holds 1.59 electrons, and the two across it 1.93 each on average. These counts move charge from anions to cations, so they compare only between sites with like neighbours, and to about 0.03 electron. In our tests such counts followed large changes of a gradient, but not always those of about 10%."]}, "run_times": {"this_property": ["r²SCAN+rVV10 single point with electric field gradients (10 atoms, 5×5×5 k-mesh): 48 s on 4 vCPUs (Intel Xeon).", "r²SCAN+rVV10 single point (10 atoms, 5×5×5 k-mesh): 57 s on 4 vCPUs (Intel Xeon).", "Together these used 7.0 vCPU-minutes."]}}